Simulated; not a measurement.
{"material": "amorphous SiO₂/largely crystalline HfO₂ with an oxide layer of 50% Gd and 50% Sm", "family": "dipole layers between amorphous silica and largely crystalline hafnia", "design": {"dopant": "Sm", "codopant": "Gd", "share": 50}, "added_cations_1e14_per_cm2": {"Gd": 3.63, "Sm": 3.63}, "method": "Learned potentials made this structure. NEP89 quenched the two films, and PET-MAD relaxed them, and then, with every mass set to 25 u, melted the middle of the stack at 5000 K, held it at 3200 K for 4.5 ps, cooled it to 1400 K in 9 ps and then to 100 K, and relaxed it. r²SCAN in VASP at 420 eV (PAW, Γ point, dipole correction) then relaxed it for up to 12 steps, towards 0.12 eV/Å. Atoms tagged 0 stayed where the potentials put them, and those tagged 2 moved as one body. A threshold shift is the vacuum step of a blank, which is the same stack with a layer of HfO₂, less this stack's. The learned potential is poor for open 4f shells, so it melted Y in place of Gd, and only the DFT relaxation tells the two apart. There Gd is trivalent, with its 4f electrons held in the core, so their levels are left out of the gap. The learned potential is poor for open 4f shells, so it melted Y in place of Sm, and only the DFT relaxation tells the two apart. There Sm is trivalent, with its 4f electrons held in the core, so their levels are left out of the gap. Our DFT code has no PAW file of Eu, Gd or Yb with 4f in the core, so VASP calculated these cells. The undoped ones are our DFT code's.", "check_against_measurements": "This method missed its check: for six elements, differences between mean shifts were 0.32 V off, where 0.25 was allowed and predicting no change gives 0.44. That supports a large change's direction, and not its size. The other quantities are unchecked. Measured with Gd alone, in other stacks: about −0.35 V from a cap of unknown dose, though +0.11 V without the gate's silicon overlayer (Caraveo-Frescas et al., Applied Physics Letters, 2012). No measured shift was compared for Sm.", "limits": "There is no silicon channel, gate metal or fixed charge, and the layer was put at the interface by hand. The potentials have no explicit long-range electrostatics. PET-MAD's energies favour large dipoles more than r²SCAN's do, so it probably exaggerates differences between layers. The slab's free faces can set its gap. The melt's height is fixed by an assumed volume for each oxide, which the added thickness mostly repeats.", "note": "This is one small glass. Its step scatters from glass to glass by 0.6 to 1.2 V, depending on the layer, so only the mean of many is a prediction. A state's shares are of its weight inside VASP's PAW spheres, and another division would give other shares.", "caution": "Some of these results are doubtful; see the notes after them.", "zero_of_the_shifts": "The blank only adds HfO₂ to HfO₂, which should shift nothing, yet its vacuum step lies 0.26 ± 0.05 V from that of the stack with no layer, for an unknown cause. So the zero of these shifts is unsure by about that much, and those from the blank were mostly more negative than the measured ones.", "threshold_shift_of_all_cells_V": {"mean": -0.564, "standard_error": 0.083, "cells": 127, "mean_from_the_stack_with_no_layer": -0.296}, "r2SCAN": {"vacuum_step_hafnia_less_silica_eV": -1.174, "slab_gap_eV": 4.358, "highest_filled_state_shares": {"O": 0.94, "Si": 0.0, "Hf": 0.06, "Sm": 0.0, "Gd": 0.0}, "lowest_empty_state_shares": {"O": 0.13, "Si": 0.0, "Hf": 0.86, "Sm": 0.01, "Gd": 0.01}, "threshold_shift_V": -0.327, "largest_force_left_eV_per_angstrom": 0.208, "dopants": {"Gd": {"effective_coordination_number": 5.32, "oxygen_bond_angstrom": 2.313, "share_of_its_oxygens_on_Si": 0.47, "share_of_its_oxygens_on_Hf": 0.53}, "Sm": {"effective_coordination_number": 5.66, "oxygen_bond_angstrom": 2.35, "share_of_its_oxygens_on_Si": 0.57, "share_of_its_oxygens_on_Hf": 0.38}}, "Si_O_Si_bridges": 41, "oxygens_on_one_Si": 14, "O_O_bonds": 0}, "structure_from_the_learned_potentials": {"cell_angstrom": [10.5, 10.5, 29.0], "elements": "O Si O O O O Si O O O Si O O O Si O O Si O Si O Si O O O Si O Si Si O Si Si O O O O Si O O O O O Si O O O O O Si Si Si Si O O O O O O O O Si O O Si Si Si O O Si O Si O O Hf O Hf Hf Hf Hf O Hf O Hf Hf O O Hf O Hf O Hf O Hf O O Hf O O O Hf O Hf O O O O O O O O O O Hf O O O O O O O O O O O Hf Hf Hf O Hf O O Hf O O O O Hf O Hf O Hf O O O O O Sm O Gd Sm O O Gd O O O O Gd O Sm Gd O O Sm", "tags": "01010000100110100100010101110100001000111101111011010101101111101001001111221122122112121211222211111221222112212122211112221221111212111222212111111111111111111111", "positions_angstrom": [[2.121, 7.28, 5.121], [6.697, 9.101, 9.699], [10.264, 1.556, 7.856], [4.928, 2.468, 13.008], [2.691, 8.242, 7.61], [8.355, 8.876, 6.676], [4.831, 10.38, 6.005], [0.05, 10.174, 5.895], [6.687, 0.74, 12.262], [6.27, 8.581, 8.244], [0.687, 0.964, 6.632], [1.223, 7.29, 9.79], [1.451, 2.397, 9.761], [10.127, 7.461, 5.492], [9.213, 9.308, 12.928], [0.096, 8.623, 7.908], [5.405, 4.219, 6.271], [4.865, 5.528, 10.074], [1.073, 3.748, 7.461], [0.381, 2.865, 8.615], [3.674, 9.359, 5.426], [9.256, 3.59, 10.935], [3.021, 3.514, 5.598], [7.73, 8.081, 10.322], [0.8, 4.905, 5.137], [4.197, 3.648, 12.161], [6.556, 6.22, 13.825], [5.309, 0.872, 13.046], [0.868, 6.426, 5.705], [4.831, 4.008, 10.693], [1.425, 3.586, 5.886], [3.498, 0.993, 8.227], [4.831, 1.484, 5.531], [4.603, 10.494, 7.597], [7.308, 0.123, 9.785], [6.742, 6.724, 6.514], [9.913, 8.779, 6.446], [4.023, 2.496, 7.83], [3.434, 0.55, 9.787], [2.647, 3.376, 11.937], [9.14, 10.418, 11.737], [7.692, 8.832, 13.25], [6.857, 8.356, 6.758], [3.448, 6.266, 10.272], [1.888, 6.694, 12.452], [9.754, 3.729, 9.381], [5.736, 6.284, 11.311], [1.055, 6.288, 7.324], [2.311, 7.203, 10.991], [5.208, 6.338, 12.927], [1.317, 7.613, 8.214], [4.357, 7.353, 16.868], [0.813, 2.128, 5.483], [9.881, 7.819, 12.699], [2.126, 0.716, 7.375], [4.078, 0.097, 12.294], [1.432, 1.101, 12.255], [6.137, 9.443, 5.762], [8.271, 2.305, 10.953], [8.63, 4.91, 11.524], [3.892, 9.893, 10.837], [0.076, 3.241, 11.85], [4.367, 4.946, 13.165], [5.452, 5.758, 6.884], [7.876, 0.769, 11.16], [3.242, 7.932, 6.093], [4.287, 6.706, 6.278], [5.25, 9.155, 10.459], [4.372, 2.923, 6.286], [5.309, 5.519, 8.491], [1.433, 2.433, 11.394], [4.567, 7.736, 13.338], [2.616, 0.072, 18.104], [9.3, 3.23, 19.765], [2.618, 3.526, 21.858], [4.369, 4.94, 22.344], [7.847, 1.17, 16.648], [9.745, 8.896, 19.683], [4.368, 10.188, 22.357], [6.123, 6.052, 22.063], [2.425, 4.354, 16.316], [9.617, 3.522, 21.862], [0.868, 4.938, 22.344], [9.904, 8.933, 15.898], [0.93, 2.329, 19.706], [2.618, 0.8, 22.061], [0.655, 5.948, 18.677], [4.367, 8.814, 23.829], [2.774, 9.082, 19.497], [7.864, 3.565, 23.816], [0.824, 1.02, 18.23], [4.3, 4.753, 20.266], [9.619, 2.272, 23.446], [2.618, 8.774, 21.874], [4.365, 3.568, 23.814], [0.869, 10.186, 22.357], [8.004, 9.854, 15.94], [7.35, 2.209, 19.713], [0.852, 10.14, 20.13], [9.922, 3.669, 16.363], [9.582, 4.533, 18.265], [7.87, 4.938, 22.347], [0.868, 6.372, 23.874], [8.89, 7.318, 15.738], [4.369, 1.129, 23.874], [6.116, 3.528, 21.86], [6.116, 8.776, 21.874], [10.053, 10.03, 14.144], [6.131, 0.354, 17.74], [0.869, 1.128, 23.876], [0.871, 3.567, 23.814], [6.009, 7.142, 16.787], [2.619, 7.519, 23.453], [4.439, 10.059, 20.229], [7.874, 6.372, 23.877], [9.618, 0.795, 22.066], [6.12, 0.8, 22.063], [2.438, 0.432, 15.058], [7.943, 9.968, 20.089], [9.375, 1.943, 15.437], [0.786, 4.787, 20.281], [9.62, 6.05, 22.059], [9.617, 8.772, 21.872], [4.368, 6.373, 23.873], [6.168, 0.518, 19.658], [7.867, 10.186, 22.359], [6.119, 2.276, 23.444], [1.295, 2.508, 16.918], [2.792, 3.396, 19.811], [7.866, 4.679, 20.22], [9.314, 7.169, 18.792], [2.619, 2.277, 23.443], [6.239, 4.562, 17.837], [2.617, 6.052, 22.058], [4.542, 2.307, 19.426], [0.662, 5.594, 16.624], [6.016, 3.834, 19.656], [7.869, 1.127, 23.879], [9.62, 7.518, 23.453], [0.869, 8.814, 23.829], [6.12, 7.521, 23.455], [2.394, 4.649, 18.306], [7.864, 8.812, 23.83], [3.926, 3.119, 15.969], [6.432, 2.206, 15.861], [9.32, 1.983, 18.012], [7.953, 6.845, 11.961], [3.742, 5.96, 16.185], [0.794, 1.572, 14.261], [7.903, 6.11, 17.454], [1.187, 7.733, 19.426], [3.749, 7.773, 18.316], [5.88, 4.249, 15.663], [5.305, 0.125, 14.477], [0.914, 3.97, 14.793], [2.776, 8.773, 11.2], [4.181, 8.664, 15.881], [6.414, 8.514, 14.946], [1.135, 8.068, 15.114], [0.459, 6.338, 14.06], [4.221, 0.927, 16.332], [8.227, 4.57, 15.89], [10.16, 9.789, 17.774], [2.884, 9.039, 14.055]]}, "structure_after_r2SCAN": {"cell_angstrom": [10.5, 10.5, 29.0], "elements": "O Si O O O O Si O O O Si O O O Si O O Si O Si O Si O O O Si O Si Si O Si Si O O O O Si O O O O O Si O O O O O Si Si Si Si O O O O O O O O Si O O Si Si Si O O Si O Si O O Hf O Hf Hf Hf Hf O Hf O Hf Hf O O Hf O Hf O Hf O Hf O O Hf O O O Hf O Hf O O O O O O O O O O Hf O O O O O O O O O O O Hf Hf Hf O Hf O O Hf O O O O Hf O Hf O Hf O O O O O Sm O Gd Sm O O Gd O O O O Gd O Sm Gd O O Sm", "tags": "01010000100110100100010101110100001000111101111011010101101111101001001111221122122112121211222211111221222112212122211112221221111212111222212111111111111111111111", "positions_angstrom": [[2.121, 7.28, 5.121], [6.788, 9.166, 9.643], [10.264, 1.556, 7.856], [5.104, 2.573, 12.956], [2.691, 8.242, 7.61], [8.355, 8.876, 6.676], [4.831, 10.38, 6.005], [0.05, 10.174, 5.895], [6.793, 0.792, 12.179], [6.27, 8.581, 8.244], [0.687, 0.964, 6.632], [1.234, 7.317, 9.793], [1.534, 2.322, 9.651], [10.127, 7.461, 5.492], [9.311, 9.39, 12.718], [0.096, 8.623, 7.908], [5.405, 4.219, 6.271], [4.833, 5.505, 10.036], [1.073, 3.748, 7.461], [0.381, 2.865, 8.615], [3.674, 9.359, 5.426], [9.454, 3.546, 11.063], [3.021, 3.514, 5.598], [7.878, 8.153, 10.175], [0.8, 4.905, 5.137], [4.2, 3.624, 12.107], [6.583, 6.116, 13.689], [5.44, 0.966, 12.985], [0.868, 6.426, 5.705], [4.758, 3.976, 10.615], [1.425, 3.586, 5.886], [3.498, 0.993, 8.227], [4.831, 1.484, 5.531], [4.603, 10.494, 7.597], [7.361, 0.213, 9.677], [6.742, 6.724, 6.514], [9.913, 8.779, 6.446], [4.023, 2.496, 7.83], [3.503, 0.581, 9.786], [2.704, 3.077, 11.961], [9.229, 10.545, 11.566], [7.791, 8.882, 13.043], [6.857, 8.356, 6.758], [3.431, 6.251, 10.257], [1.951, 6.811, 12.462], [9.888, 3.775, 9.493], [5.778, 6.23, 11.205], [1.055, 6.288, 7.324], [2.343, 7.241, 10.976], [5.231, 6.336, 12.819], [1.317, 7.613, 8.214], [4.414, 7.502, 16.662], [0.813, 2.128, 5.483], [10.008, 7.944, 12.449], [2.126, 0.716, 7.375], [4.217, 0.187, 12.232], [1.595, 0.725, 12.037], [6.137, 9.443, 5.762], [8.264, 2.451, 10.93], [9.137, 4.885, 11.844], [4.009, 9.928, 10.813], [0.198, 2.819, 11.842], [4.293, 4.99, 13.026], [5.452, 5.758, 6.884], [7.934, 0.876, 11.048], [3.242, 7.932, 6.093], [4.287, 6.706, 6.278], [5.384, 9.211, 10.465], [4.372, 2.923, 6.286], [5.309, 5.519, 8.491], [1.579, 2.1, 11.257], [4.685, 7.774, 13.197], [2.711, 0.21, 17.899], [9.395, 3.421, 19.529], [2.773, 3.792, 21.566], [4.523, 5.207, 22.052], [8.005, 1.277, 16.473], [9.917, 9.084, 19.416], [4.522, 10.454, 22.065], [6.277, 6.319, 21.772], [2.604, 4.471, 16.059], [9.772, 3.789, 21.57], [1.022, 5.204, 22.052], [9.974, 9.072, 15.725], [1.045, 2.564, 19.523], [2.772, 1.067, 21.769], [0.852, 6.158, 18.391], [4.522, 9.08, 23.537], [2.91, 9.258, 19.291], [8.019, 3.831, 23.525], [0.951, 1.208, 18.084], [4.45, 4.993, 19.988], [9.774, 2.538, 23.154], [2.772, 9.041, 21.582], [4.519, 3.835, 23.523], [1.024, 10.452, 22.065], [8.088, 9.966, 15.764], [7.474, 2.41, 19.468], [0.99, 10.368, 19.884], [10.124, 3.74, 16.222], [9.816, 4.706, 18.074], [8.025, 5.204, 22.055], [1.022, 6.639, 23.583], [8.982, 7.443, 15.424], [4.523, 1.396, 23.582], [6.27, 3.794, 21.568], [6.27, 9.042, 21.582], [10.115, 10.103, 13.964], [6.277, 0.557, 17.533], [1.023, 1.394, 23.584], [1.026, 3.833, 23.523], [6.064, 7.315, 16.616], [2.773, 7.786, 23.161], [4.574, 10.287, 19.959], [8.028, 6.638, 23.586], [9.772, 1.061, 21.774], [6.275, 1.067, 21.772], [2.499, 0.554, 14.881], [8.097, 10.193, 19.828], [9.607, 1.971, 15.341], [1.055, 5.078, 20.018], [9.774, 6.317, 21.768], [9.771, 9.038, 21.581], [4.523, 6.64, 23.581], [6.33, 0.698, 19.435], [8.021, 10.452, 22.067], [6.273, 2.542, 23.153], [1.539, 2.692, 16.844], [2.896, 3.668, 19.539], [7.983, 4.901, 19.917], [9.518, 7.397, 18.468], [2.774, 2.543, 23.151], [6.379, 4.628, 17.541], [2.772, 6.319, 21.767], [4.627, 2.544, 19.166], [0.8, 5.692, 16.364], [6.114, 4.011, 19.383], [8.023, 1.393, 23.587], [9.774, 7.785, 23.161], [1.023, 9.08, 23.537], [6.275, 7.788, 23.163], [2.566, 4.9, 18.023], [8.018, 9.079, 23.539], [4.089, 3.232, 15.724], [6.761, 2.323, 15.518], [9.482, 2.175, 17.834], [8.068, 6.835, 11.827], [3.807, 6.133, 15.95], [0.871, 1.663, 14.004], [8.024, 6.24, 17.24], [1.294, 7.963, 19.202], [3.811, 7.908, 18.126], [6.071, 4.305, 15.342], [5.446, 0.256, 14.417], [1.063, 3.982, 14.633], [2.91, 8.784, 11.127], [4.215, 8.818, 15.7], [6.473, 8.674, 14.781], [1.136, 8.163, 15.052], [0.327, 6.322, 14.04], [4.214, 1.007, 16.217], [8.52, 4.684, 15.633], [10.254, 10.024, 17.56], [2.814, 9.072, 13.807]]}, "notes_on_the_results": {"known_limit": "Where our DFT code holds a lanthanide's 4f shell in the core, it uses pslibrary's PAW files with an added f projector. That projector was set by agreement with VASP, so a repeat in VASP isn't wholly independent. "}, "run_times": ["melt and quench of 2 cells with the learned potential PET-MAD, 64 runs (164 atoms): 3,923 to 6,856 s each on 4 vCPUs (AMD EPYC).", "r²SCAN relaxation in VASP, 127 runs (164 atoms): 1,276 to 7,498 s each on 16 vCPUs (AMD EPYC, Intel Xeon).", "HSE06 single point in VASP, 4 runs (164 atoms): 1,474 to 2,266 s each on 16 vCPUs (AMD EPYC)."]}